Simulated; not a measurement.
{"formula": "Ni3Cu", "space_group": "Pmmm", "property": "electric field gradients and quadrupole couplings", "method": {"name": "r²SCAN", "program": "our DFT code", "known_error": "In our tests on 74 crystals, none a known magnet or with a U, 83 quadrupole couplings lay typically 10% from the measured ones, but small ones can be far off, and in four salts with nearly degenerate d orbitals Fe's Mössbauer splittings were mostly 1.6 to 3 times too large."}, "notes": ["The gradients are for atoms at rest. Vzz is the tensor's principal value of largest size. A coupling is the size of eQVzz/h, for the isotope's tabulated quadrupole moment Q (Stone, IAEA, INDC(NDS)-0833, 2021). A site's number counts its element's sites in the structure's order.", "The gradients are those of the magnetic state, whose order, uneven filling of the orbitals or slight distortion can give a site a gradient or an asymmetry that the structure's symmetry forbids. Where it makes a site's atoms differ, the largest is given. An NQR line leaves out the hyperfine field of that order, which would split it.", "The remaining notes are on the crystal's structure and ground state.", "r²SCAN can give a metal moments that are too large, or that the real one lacks, and can choose the wrong order."], "caution": "Some of these results are doubtful; see the notes after them.", "values": {"sites": {"Ni1": {"Vzz_1e21_V_per_m2": -2.31, "asymmetry": 0.6, "isotope": "61Ni", "quadrupole_coupling_size_MHz": 9.06, "highest_NQR_line_MHz": 4.79}, "Ni2": {"Vzz_1e21_V_per_m2": -0.77, "asymmetry": 0.48, "isotope": "61Ni", "quadrupole_coupling_size_MHz": 3.01, "highest_NQR_line_MHz": 1.56}, "Cu": {"Vzz_1e21_V_per_m2": 0.4, "asymmetry": 0.45, "Vzz_axis": "along a (towards a neighbouring Cu)", "isotope": "63Cu", "quadrupole_coupling_size_MHz": 2.15, "highest_NQR_line_MHz": 1.11}}}, "structure": {"cell": {"a": 2.476, "b": 3.488, "c": 4.965}, "sites": [["Ni", "1a", 0, 0, 0], ["Ni", "2t", 0.5, 0.5, 0.2452], ["Cu", "1c", 0, 0, 0.5]], "relaxed_in": "r²SCAN", "starting_structure": "a calculated one from the Alexandria database"}, "ground_state": {"method": "r²SCAN", "program": "our DFT code", "energy_above_hull_meV_per_atom": 44, "magnetic_order": "ferromagnetic"}, "notes_on_the_results": {"notes": ["By Löwdin's projections, Cu's d orbitals hold 9.75 electrons, and dxy + dx²−y² − (dxz + dyz)/2 − dz² is −0.01, with z along the axis of Vzz. These counts move charge from anions to cations, so they compare only between sites with like neighbours, and to about 0.03 electron. A positive imbalance makes Vzz more positive, but uneven p orbitals, which aren't counted, often outweigh it.", "The gradient at Ni1 and Ni2 is less sure than the known error says. In our repeats of gradients over 0.3 × 10²¹ V/m² that passed our other checks, our DFT code's and VASP's sizes differed by over a quarter at 17 of 48 sites of Ni and 12 of 44 of Ir, against 4% of all others.", "At Ni1 and Ni2, a coarser mesh of k-points may change the gradient by up to a quarter, or by 0.04 × 10²¹ V/m² where it is small.", "The remaining notes are on the crystal's structure and ground state.", "Another structure of this formula, one from Alexandria in space group R-3m, lies 18 meV per atom below the crystal."]}, "run_times": {"this_property": ["Our DFT code, r²SCAN single point with electric field gradients, 2 runs (4 atoms, spin-polarised): 53 s (8,976 k-points) and 2.5 min (22,528 k-points) on 16 vCPUs (AMD EPYC).", "Our DFT code, r²SCAN single point (4 atoms, 4,800 k-points, spin-polarised): 45 s on 16 vCPUs (AMD EPYC).", "Together these used 66 vCPU-minutes."]}}